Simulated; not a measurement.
{"formula": "Ni6AuZn5", "space_group": "P2/m", "property": "optical response and colour of a metal", "method": {"name": "r²SCAN", "program": "dft", "known_error": "In our tests on 21 metals, its reflectance near 633 nm missed the measured one by 4 percentage points in the median, but by 19 to 28 in copper, TiN and AuAl₂, and in an earlier test by 38 in VN."}, "notes": ["The spectrum is that of independent particles, without local fields or spin–orbit coupling. The free electrons' damping isn't calculated, but taken as 0.1 eV. The transitions between bands are smeared by 0.1 eV, and their lifetimes, which would smooth peaks and dips, are left out.", "A reflectance is a flat surface's at normal incidence, and the colour is that of its mirror reflection in daylight. They and ε are means over polarisations. The film is free-standing and has that mean ε, and the sunlight is AM1.5G. The sphere is far smaller than the wavelength, and a value for a range is a mean over photon energy.", "The lowest plasmon is taken as the first energy at which ε₁ rises through zero with an ε₂ under 2, or under 5 if that zero is sharp. The strongest peak of energy loss can lie far higher. Over 8 eV ε₁ often grazes zero, so the plasmon can be many eV wide, and another zero could have counted. Its energy hasn't been tested against measurement."], "structure": {"cell": {"a": 4.234, "b": 5.449, "c": 6.322, "beta": 98.98}, "sites": [["Ni", "2i", 0, 0.264, 0], ["Ni", "4o", 0.3179, 0.2547, 0.6559], ["Au", "1d", 0.5, 0, 0], ["Zn", "1e", 0.5, 0.5, 0], ["Zn", "2m", 0.172, 0, 0.3305], ["Zn", "2n", 0.1754, 0.5, 0.331]], "relaxed_in": "r²SCAN", "starting_structure": "a calculated one from the Alexandria database"}, "values": {"unscreened_plasma_energy_of_free_electrons_eV": 5.23, "least_unscreened_plasma_energy_over_polarisations_eV": 4.47, "polarisation_of_plasmon_and_onset": "in the direction in which the crystal conducts best", "lowest_plasmon_eV": 11.58, "interband_onset_eV": null, "reflectance_percent": {"450 nm": 44, "550 nm": 56, "633 nm": 61, "650 nm": 62}, "permittivity_at_633_nm": {"ε1": -7.4, "ε2": 15}, "interband_ε2": {"0.5 eV": 45, "0.75 eV": 34, "1 eV": 32, "1.25 eV": 28, "1.5 eV": 23, "2 eV": 14, "3 eV": 8.8, "5 eV": 6.2}, "plasmonic_quality_−ε1/ε2_at_633_nm": 0.48, "colour_CIELAB": {"L*": 79, "a*": 0, "b*": 11, "C*": 11}, "sunlight_absorbed_by_an_opaque_piece_percent": 38, "daylight_through_a_10_nm_film_percent": 33, "width_of_hyperbolic_range_eV": 0.0, "absorption_of_a_small_sphere_in_water_um2_per_um3": {"400 to 700 nm": 22, "700 to 1350 nm": 4.9}, "mean_interband_ε2_from_800_to_2500_nm": 31}, "ground_state": {"method": "r²SCAN", "program": "dft", "energy_above_hull_meV_per_atom": 24, "magnetic_order": "none"}, "notes_on_the_results": {"notes": ["The free electrons' plasma energy is 5.23 eV (6.5 at 33° from a, 4.5 at 24° from c and 4.5 along b). The plasmon is given for light polarised in the direction in which the crystal conducts best. That polarisation's ε₁ first rises through zero at 3.05 eV, but with an ε₂ of 9.0 that is too damped to count as a plasmon. The lowest zero that is sharp, or has little loss, is the plasmon at 11.58 eV.", "Up to 8 eV, the mean ε₂ of the transitions between bands has a local peak of 14 at 3.8 eV. For light polarised in the direction in which the crystal conducts best, the ε₂ of the transitions between bands is already over 1 at 0.3 eV, the lowest energy that is looked at, so no onset is given. A clear window, in which it stays under 1 just above the plasmon, is looked for only where the plasmon lies under 5 eV.", "At 633 nm, depending on the polarisation, the reflectance runs from 57 to 67%, a contrast of 9 points by the unrounded values.", "Between 0.5 and 5 eV, a small sphere of it in water absorbs with its most prominent peak at 2.87 eV, where its cross-section for each volume is 30 μm² per μm³ and ε is −1.3 + 8.6i for the polarisation that absorbs most. By 5 eV that cross-section has risen further, to 80. The sphere's plasmon needs ε₁ near −3.5 and a small ε₂.", "From 3.56 eV to 3.85 eV, ε₁ is negative for one polarisation and positive for another, and that is the widest of several such stretches. But to count as hyperbolic it has to be larger in size than ε₂ in both, and no such range is 0.05 eV wide. Within that stretch it comes nearest at 3.76 eV, where ε is −1.9 + 12i at 33° from a and 2.4 + 14i along b."]}, "run_times": {"this_property": ["r²SCAN single point with independent-particle optics (12 atoms, 400 k-points, 200-point k-mesh for the optics, 173 bands, k·p interpolation between the k-points): 75 s on 16 vCPUs (AMD EPYC)."]}}